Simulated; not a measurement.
{"formula": "Cu2V6O15", "space_group": "P-1", "property": "phonon spectrum", "method": {"name": "harmonic phonons by finite displacements in r²SCAN+U", "program": "Our DFT code for the forces and phonopy 4.13 for the dynamical matrices, with our own scripts for the force constants, their interpolation and the sums", "known_error": "In our tests of r²SCAN, 11 of 136 crystals with a measured structure had an imaginary mode, and in 7 crystals whose lowest mode was at 20i to 73i cm⁻¹, VASP's lay within 9 cm⁻¹ of it. Those tests had phonopy's usual interpolation, and not this one, which hasn't been tested against measurement. It's least sure for the softest sound waves, which it can make too stiff or too soft, above all in layers, chains or molecules."}, "notes": ["The force constants are from frozen waves at 8 distinct wavevectors, on a superlattice that is at least 7 Å across.", "The electrons are smeared by 0.15 eV, which weakens any anomaly that comes from the Fermi surface.", "The zone's boundary is listed only where a wave doubles the cell.", "r²SCAN can invent an imaginary mode in a magnetic metal: in our test it gave a stable ferromagnet (hcp Co) a large one, in two programs.", "The k-points can move a metal's low modes far: in our tests a denser mesh raised one by half in one metal, and made a large imaginary one real in another.", "The spectrum is that of this magnetic state, and weak moments that the real metal lacks could hide an instability.", "A negative frequency is an imaginary one.", "Wavevectors q are in the reciprocal axes of the conventional cell.", "The remaining notes are on the crystal's structure and ground state.", "r²SCAN binds monovalent Cu in oxides too weakly against divalent Cu and the metal, by about 0.1 eV for each Cu atom in our test against measurement. So it makes Cu₂O unstable against CuO and Cu, though the real one is stable.", "r²SCAN+U can choose the wrong magnetic order, or give one to a crystal that really has none.", "A U can give moments to a compound with one d electron that really has none, as it does the metal SrVO₃, and VO₂, whose ions really pair."], "caution": "Some of these results are doubtful; see the notes after them.", "structure": {"cell": {"a": 3.642, "b": 7.798, "c": 10.055, "alpha": 105.78, "beta": 90.5, "gamma": 103.31}, "sites": [["Cu", "2i", 0.4467, 0.0644, 0.352], ["V", "2i", 0.116, 0.2251, 0.1174], ["V", "2i", 0.2843, 0.5745, 0.4064], ["V", "2i", 0.334, 0.6642, 0.0904], ["O", "1a", 0, 0, 0], ["O", "2i", 0.1139, 0.1943, 0.2739], ["O", "2i", 0.1886, 0.3777, 0.9593], ["O", "2i", 0.2433, 0.4837, 0.5722], ["O", "2i", 0.2597, 0.5207, 0.2248], ["O", "2i", 0.3658, 0.7369, 0.9155], ["O", "2i", 0.4009, 0.7991, 0.4659], ["O", "2i", 0.435, 0.8644, 0.2048]], "relaxed_in": "r²SCAN+U (U = 1 eV on V)", "starting_structure": "a calculated one from the Materials Project"}, "values": {"has_imaginary_modes": true, "most_imaginary_frequency_cm-1": -523, "most_imaginary_at": "q = (1/2, 1/2, 1/2)", "highest_frequency_cm-1": 995, "optical_frequencies_at_gamma_cm-1": [-242, 49, 52, 64, 73, 88, 95, 127, 145, 146, 151, 159, 171, 174, 181, 185, 191, 201, 230, 232, 242, 249, 251, 258, 260, 268, 269, 286, 292, 307, 315, 319, 325, 334, 338, 340, 344, 354, 362, 363, 397, 413, 433, 448, 470, 474, 476, 477, 486, 492, 522, 530, 535, 538, 544, 628, 642, 645, 685, 703, 832, 849, 906, 926, 987, 995], "frequencies_at_zone_boundary_cm-1": {"q = (1/2, 1/2, 1/2)": [-523, -16, 28, 42, 75, 83, 102, 113, 123, 131, 134, 146, 150, 153, 157, 178, 182, 195, 204, 205, 231, 238, 243, 256, 261, 272, 278, 298, 305, 308, 317, 332, 333, 338, 346, 353, 359, 360, 377, 379, 390, 394, 410, 419, 419, 424, 438, 451, 452, 470, 470, 478, 496, 506, 511, 520, 538, 541, 602, 660, 663, 674, 680, 845, 848, 894, 920, 979, 980], "q = (1/2, 0, 0)": [-523, -23, 33, 43, 75, 80, 112, 115, 118, 125, 136, 149, 152, 169, 171, 178, 182, 190, 201, 204, 220, 232, 234, 254, 258, 275, 279, 294, 304, 317, 317, 327, 334, 339, 350, 353, 357, 367, 372, 389, 392, 394, 410, 419, 424, 427, 436, 442, 454, 465, 471, 482, 485, 511, 512, 525, 539, 540, 603, 657, 666, 675, 678, 843, 847, 895, 920, 979, 980], "q = (1/2, 1/2, 0)": [-521, -18, 26, 42, 75, 82, 112, 119, 121, 123, 133, 150, 151, 158, 162, 179, 181, 193, 200, 204, 230, 240, 242, 255, 263, 272, 274, 288, 291, 314, 319, 331, 336, 337, 350, 356, 364, 367, 371, 385, 390, 397, 409, 418, 422, 428, 430, 446, 448, 469, 473, 479, 482, 512, 517, 522, 537, 542, 601, 656, 670, 673, 679, 845, 847, 894, 920, 980, 980], "q = (1/2, 0, 1/2)": [-520, -31, 35, 44, 72, 80, 110, 115, 117, 130, 131, 146, 156, 164, 167, 180, 182, 190, 192, 208, 222, 228, 240, 245, 253, 286, 292, 295, 305, 313, 321, 334, 338, 339, 347, 350, 357, 357, 378, 381, 387, 393, 409, 418, 423, 427, 436, 450, 454, 468, 471, 481, 491, 509, 512, 521, 539, 540, 601, 657, 668, 674, 678, 845, 845, 895, 920, 980, 980], "q = (0, 1/2, 1/2)": [-248, 42, 46, 58, 61, 69, 69, 81, 93, 107, 122, 122, 136, 156, 158, 164, 171, 182, 191, 196, 204, 213, 232, 235, 243, 245, 254, 259, 263, 265, 282, 284, 295, 311, 316, 325, 331, 341, 342, 349, 354, 356, 384, 392, 408, 428, 452, 460, 466, 475, 486, 492, 496, 519, 520, 535, 538, 557, 631, 637, 641, 685, 704, 840, 846, 894, 932, 988, 993], "q = (0, 1/2, 0)": [-248, 32, 42, 45, 55, 64, 90, 92, 97, 110, 116, 133, 134, 149, 159, 165, 168, 177, 192, 201, 221, 225, 237, 244, 245, 250, 252, 255, 263, 266, 266, 279, 297, 303, 310, 339, 341, 342, 349, 354, 360, 360, 368, 383, 419, 426, 439, 447, 473, 477, 483, 498, 499, 519, 528, 531, 538, 557, 622, 638, 650, 685, 704, 841, 849, 894, 932, 990, 991], "q = (0, 0, 1/2)": [-244, 40, 41, 44, 52, 56, 62, 81, 96, 111, 117, 144, 151, 155, 159, 167, 172, 175, 176, 191, 193, 209, 231, 239, 240, 245, 253, 256, 263, 266, 287, 296, 298, 302, 310, 320, 337, 340, 354, 355, 358, 374, 378, 384, 411, 430, 445, 456, 473, 476, 477, 492, 498, 525, 531, 531, 537, 544, 635, 638, 642, 685, 703, 834, 846, 907, 926, 990, 991]}, "dispersion_cm-1": {"(ζ, 0, 0)": {"ζ = 0": [-242, 0, 0, 0, 49, 52, 64, 73, 88, 95, 127, 145, 146, 151, 159, 171, 174, 181, 185, 191, 201, 230, 231, 242, 249, 251, 258, 260, 268, 269, 286, 292, 307, 315, 319, 325, 334, 338, 340, 344, 354, 362, 363, 397, 413, 433, 448, 470, 474, 476, 477, 486, 492, 522, 530, 535, 538, 544, 628, 641, 645, 685, 703, 832, 849, 906, 926, 987, 995], "ζ = 1/4*": [-234, -121, 37, 45, 67, 74, 78, 85, 123, 127, 141, 147, 149, 159, 181, 185, 192, 199, 206, 211, 217, 231, 235, 240, 248, 259, 280, 280, 287, 302, 313, 315, 318, 329, 332, 336, 347, 349, 354, 361, 370, 392, 403, 408, 415, 417, 428, 443, 454, 466, 469, 474, 477, 488, 503, 522, 544, 574, 589, 622, 646, 676, 698, 838, 847, 901, 923, 983, 987], "ζ = 1/2": [-523, -23, 33, 43, 75, 80, 112, 115, 118, 125, 136, 149, 152, 169, 171, 178, 182, 190, 201, 204, 220, 232, 234, 254, 258, 275, 279, 294, 304, 317, 317, 327, 334, 339, 350, 353, 357, 367, 372, 389, 392, 394, 410, 419, 424, 427, 436, 442, 454, 465, 471, 482, 485, 511, 512, 525, 539, 540, 603, 657, 666, 675, 678, 843, 847, 895, 920, 979, 980]}, "(0, ζ, 0)": {"ζ = 0": [-242, 0, 0, 0, 49, 52, 64, 73, 88, 95, 127, 145, 146, 151, 159, 171, 174, 181, 185, 191, 201, 230, 231, 242, 249, 251, 258, 260, 268, 269, 286, 292, 307, 315, 319, 325, 334, 338, 340, 344, 354, 362, 363, 397, 413, 433, 448, 470, 474, 476, 477, 486, 492, 522, 530, 535, 538, 544, 628, 641, 645, 685, 703, 832, 849, 906, 926, 987, 995], "ζ = 1/4*": [-245, 25, 33, 45, 50, 63, 66, 83, 92, 97, 121, 134, 145, 155, 160, 165, 169, 185, 188, 192, 213, 230, 234, 245, 247, 248, 255, 260, 262, 269, 277, 283, 301, 305, 318, 330, 339, 341, 344, 352, 354, 354, 377, 388, 408, 432, 446, 458, 472, 477, 480, 493, 497, 523, 525, 533, 538, 551, 625, 640, 648, 685, 704, 836, 849, 900, 929, 988, 994], "ζ = 1/2": [-248, 32, 42, 45, 55, 64, 90, 92, 97, 110, 116, 133, 134, 149, 159, 165, 168, 177, 192, 201, 221, 225, 237, 244, 245, 250, 252, 255, 263, 266, 266, 279, 297, 303, 310, 339, 341, 342, 349, 354, 360, 360, 368, 383, 419, 426, 439, 447, 473, 477, 483, 498, 499, 519, 528, 531, 538, 557, 622, 638, 650, 685, 704, 841, 849, 894, 932, 990, 991]}, "(0, 0, ζ)": {"ζ = 0": [-242, 0, 0, 0, 49, 52, 64, 73, 88, 95, 127, 145, 146, 151, 159, 171, 174, 181, 185, 191, 201, 230, 231, 242, 249, 251, 258, 260, 268, 269, 286, 292, 307, 315, 319, 325, 334, 338, 340, 344, 354, 362, 363, 397, 413, 433, 448, 470, 474, 476, 477, 486, 492, 522, 530, 535, 538, 544, 628, 641, 645, 685, 703, 832, 849, 906, 926, 987, 995], "ζ = 1/4*": [-243, 25, 26, 49, 51, 58, 64, 71, 85, 96, 127, 146, 147, 154, 159, 167, 176, 181, 184, 190, 197, 218, 231, 241, 245, 249, 254, 258, 262, 270, 285, 294, 304, 308, 312, 322, 337, 340, 345, 354, 354, 365, 368, 393, 414, 430, 448, 460, 473, 475, 479, 492, 494, 523, 530, 534, 538, 544, 630, 641, 643, 685, 703, 833, 848, 907, 926, 988, 993], "ζ = 1/2": [-244, 40, 41, 44, 52, 56, 62, 81, 96, 111, 117, 144, 151, 155, 159, 167, 172, 175, 176, 191, 193, 209, 231, 239, 240, 245, 253, 256, 263, 266, 287, 296, 298, 302, 310, 320, 337, 340, 354, 355, 358, 374, 378, 384, 411, 430, 445, 456, 473, 476, 477, 492, 498, 525, 531, 531, 537, 544, 635, 638, 642, 685, 703, 834, 846, 907, 926, 990, 991]}}, "density_of_states": {"bin_width_cm-1": 50, "percent_of_modes": [3, 5, 7, 10, 8, 9, 9, 9, 7, 8, 6, 1, 3, 4, 0, 0, 3, 1, 2, 3], "percent_imaginary": 2.7}, "mean_frequency_cm-1": null, "zero_point_energy_meV_per_atom": null, "vibrational_entropy_J_per_K_mol_atoms": null, "isochoric_heat_capacity_J_per_K_mol_atoms": null}, "ground_state": {"method": "r²SCAN+U", "program": "our DFT code", "energy_above_hull_meV_per_atom": 15, "magnetic_order": "ferromagnetic", "kind_of_order_is_decided_in_this_method": false}, "notes_on_the_results": {"notes": ["For the interpolation, each force constant is shared among its pair's periodic images, with weights that fall as the seventh power of their distance, and the shares are then adjusted to meet Born and Huang's conditions of rotational invariance and zero stress. That leaves the modes at the superlattice's own wavevectors as they were calculated.", "The imaginary modes weren't calculated again with more k-points, although too few can make one where the bands are steep.", "There are imaginary modes at 8 of the 8 wavevectors that were calculated. The lowest calculated mode is 523i cm⁻¹ at q = (1/2, 1/2, 1/2). It has 96% of its kinetic energy on O, and moves the atoms mostly along a. O moves furthest. So the crystal, as calculated, would distort at 0 K.", "The sums over the modes don't count as values, since they need every mode to be real. With every imaginary mode, which is 2.7% of all, taken as a real one of the same size, the sums over the zone give a mean frequency of 372 cm⁻¹, a zero-point energy of 69.2 meV per atom, and at 298 K an entropy of 19.9 and a heat capacity of 18.8 J/(K·mol of atoms). The lowest gap in the spectrum runs from 704 to 832 cm⁻¹.", "It's calculated as a metal, without LO–TO splitting, so if the real crystal has a gap, the top of each band of modes may be too low.", "The forces are those of its calculated ferromagnetic order at 0 K.", "The dispersion's lines are in the reciprocal axes of the conventional cell, and run from Γ up to the wave that doubles the primitive cell. A point with * is interpolated, which is least sure for the lowest branches, and can make a real mode imaginary, or an imaginary one real. On a superlattice under 10 Å across, a low mode with * can be off by half or more, as one was in our test of HfVGe.", "The remaining notes are on the crystal's structure and ground state.", "The magnetic order is undecided, since the lowest states are too close to rank with confidence.", "The crystal comes out as a metal with its U, which suits insulators: a U favours moments, and an order of charges or orbitals that would open a gap can be missed."]}, "run_times": {"this_property": ["Our DFT code, r²SCAN+U single point, 325 runs (spin-polarised): from 68 s (23 atoms, 192 k-points) to 9.7 min (46 atoms, 96 k-points) on 16 vCPUs, summing to 22 h.", "phonopy, phonon spectrum and thermal properties from given force constants (23 atoms): 3 s on 4 vCPUs (AMD EPYC).", "phonopy, phonon spectrum and thermal properties from given force constants (23 atoms): 15 s on 1 vCPU (Intel Xeon).", "phonopy, phonon density of states from given force constants (23 atoms): 4 s on 1 vCPU (Intel Xeon).", "phonopy, phonon dispersion from given force constants (23 atoms): 1 s on 1 vCPU (Intel Xeon).", "Together these used 347 vCPU-hours."]}}